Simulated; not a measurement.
{"step": "Cu(CF3C(O)CC(CF3)O)* → Cu* + CF3C(O)CC(CF3)O*", "face": "Cu(111)", "about": "Part of a network of reactions for the thermal atomic layer deposition of Cu on itself. The slab was cut from the crystal at rev-vdW-DF2's lattice (a = 3.608 Å), and is 6.2 Å thick, with its lowest 50% of atoms held. In rev-vdW-DF2's tests of this slab with Cl, CO and an adatom, a finer k-mesh than the energies' moved an energy of adsorption by up to 0.02 eV (1.4%), a wider cell (where the site was the same) by 0.03 eV (2.2%), and more held layers by 0.04 eV (3.0%), where the percentages are of those energies' mean size.", "method": "Plane-wave PAW DFT in our DFT code. rev-vdW-DF2 made the structures and vibrations, from starts that learned potentials proposed, and r²SCAN+rVV10, optB88-vdW and RPBE are single points on those structures. optB88-vdW is close kin to rev-vdW-DF2, so their agreement shows little, and RPBE has no dispersion, so it binds large fragments too weakly. A star marks what is adsorbed. Each fragment is alone in its cell on a clean face, where a film that grows is crowded and rough. Energies are electronic, with no zero-point energy unless they say so. The slab is Cu100, with its lowest 50 atoms held, in a cell of 1.41 nm² by 25 Å, with a dipole correction. Its k-mesh is 2×2 shifted for structures and 3×3 shifted for energies, which are extrapolated from a Gaussian smearing of 0.2 eV. Each energy had a search for lower electronic states. rev-vdW-DF2's also tested for a magnet, and the other methods have spin only where it found one. Wavenumbers are with the slab held still, so by the reduced mass the stretch of a bond to one of its atoms is too low, by up to about half where that atom is much the lighter. Reactants and products are each at their lowest found, and apart, from runs that aren't among those timed here. Atoms count as bonded within 1.22 times the sum of their covalent radii plus 0.1 Å, and hollows of different stacking aren't told apart.", "search": "The learned potential PET-MAD began 32 scans, and refined the lowest, which it also tried at 24 other places. Another learned potential climbed from 32 copies of the lowest tops. DFT tried 2 of the lowest paths, and a lower one may exist. Moves between sites and conformers are taken to be faster than the step. One calculator jumped between all these structures, which is the likely cause of any warning on its trajectory's energy.", "known_errors": ["Against 15 barriers of small molecules on Ru, Rh, Ir and NiAl, derived from measurements (three are those of functionals that match molecular beams, one of them RPBE), the mean absolute error was 0.41 eV (46% of the mean size) in rev-vdW-DF2, 0.50 (55%) in r²SCAN+rVV10, 0.35 (39%) in optB88-vdW and 0.16 (18%) in RPBE. On average rev-vdW-DF2 put the 7 from the gas 0.56 eV (77%) too low, the 5 splittings on the surface 0.29 eV (31%) too low and the 3 recombinations 0.28 eV (22%) too high. In rev-vdW-DF2, 29 differences between them of over 0.2 eV (0.87 on average) were 58% off, and 86% had the right sign. So rev-vdW-DF2 missed our pass mark (0.2 eV and 25%, with differences under 50% off and 85% right in sign). RPBE met it. Trends between faces are barely tested. No measured case had a halogen, a precursor or a large ligand, or was on Mo or a silicide.", "In all 26 whole reactions that were checked against tabulated enthalpies (of metal halides, carbonyls and RuO₄), all four methods put the way from the gaseous precursor to the film too far uphill, by a mean 1.6 to 1.9 eV a molecule (47% to 57% of the mean size). Their spread doesn't show this error, and how it's shared among the steps is unknown.", "A random 162 steps were searched again on PET-MAD alone, about three times as hard and from another seed. In rev-vdW-DF2 its top was over 0.1 eV lower (about 14% of a typical barrier) in 24, and that much higher in 11. Only 10 of the lower ones were converged saddles that lead to the products, and those were at most 0.5 eV lower.", "As a test of the program alone, VASP made r²SCAN+rVV10 single points on the same structures for 1099 steps of smaller fragments without spin. Its barriers differed from our DFT code's by a mean 0.004 eV (0.6% of their mean size), and by at most 0.03."], "outcome": "The top is a saddle that was converged on DFT's forces, with a negative curvature along its mode. DFT relaxations from its two sides gave the structures before and after it. Those could stop at 0.05 eV/Å, so either may be a shelf and no true minimum.", "top_above_the_reactants_eV": {"rev-vdW-DF2": 0.18, "r²SCAN+rVV10": 0.24, "optB88-vdW": 0.16, "RPBE": 0.17, "range": "0.08 eV, 43% of their mean size (0.08 eV without RPBE)"}, "reaction_energy_eV": {"rev-vdW-DF2": 0.17, "r²SCAN+rVV10": 0.25, "optB88-vdW": 0.16, "RPBE": 0.09, "range": "0.16 eV, 96% of their mean size (0.09 eV without RPBE)", "signs": "agree"}, "rates": {"about": "By transition-state theory, at kT/h over the highest in free energy of the top and the two sides, with no tunnelling, diffusion or count of equivalent paths. Where two fragments meet, a constant is per site, and is to be multiplied by both coverages. The adsorbate's atoms vibrate harmonically on a rigid slab, with imaginary modes and those under 50 cm⁻¹ raised to that, which understates the entropy of what is loosely bound.", "°C": [200, 300, 400], "forward": {"rev-vdW-DF2_zero_point_change_to_the_top_eV": -0.01, "rev-vdW-DF2_prefactor_over_the_top_at_300_°C_per_s": "1.9e+12", "log10_rate_constant_per_s": {"rev-vdW-DF2": [10.4, 10.7, 11.0], "r²SCAN+rVV10": [9.8, 10.2, 10.5], "optB88-vdW": [10.6, 10.9, 11.1], "RPBE": [10.5, 10.8, 11.0], "range": [0.8, 0.7, 0.6], "range_without_RPBE": [0.8, 0.7, 0.6]}}, "backward": {"rev-vdW-DF2_zero_point_change_to_the_top_eV": -0.01, "rev-vdW-DF2_prefactor_over_the_top_at_300_°C_per_s": "2.1e+12", "log10_rate_constant_per_s": {"rev-vdW-DF2": [12.3, 12.3, 12.3], "r²SCAN+rVV10": [12.5, 12.5, 12.5], "optB88-vdW": [12.4, 12.4, 12.4], "RPBE": [11.6, 11.7, 11.8], "range": [0.9, 0.8, 0.7], "range_without_RPBE": [0.2, 0.2, 0.2]}}}, "in_rev-vdW-DF2": {"apart": {"Cu(CF3C(O)CC(CF3)O)*": "Cu to 3 Cu; O to 2 Cu; C to 2 Cu", "Cu*": "Cu to 3 Cu", "CF3C(O)CC(CF3)O*": "O to 1 Cu (×2); C to 2 Cu"}, "along_the_path": {"before": {"eV_against_the_top_on_the_structures_mesh": -0.03, "parting_Cu1–O6_Å": 2.08, "bonded": "Cu to 4 Cu; O to 1 Cu (×2); C to 2 Cu"}, "top": {"eV_against_the_top_on_the_structures_mesh": 0.0, "parting_Cu1–O6_Å": 2.54, "bonded": "Cu to 3 Cu; O to 1 Cu (×2); C to 2 Cu"}, "after": {"eV_against_the_top_on_the_structures_mesh": -0.02, "parting_Cu1–O6_Å": 3.21, "bonded": "Cu to 3 Cu; O to 1 Cu (×2); C to 2 Cu"}}, "at_the_top": {"bonds_to_the_slab_Å": {"Cu1–Cu(s)": [2.36, 2.37, 2.47], "O2–Cu(s)": [2.0], "C4–Cu(s)": [2.09, 2.14], "O6–Cu(s)": [2.04]}, "own_bonds_Å": {"O2–C3": 1.27, "C3–C4": 1.42, "C4–C5": 1.41, "C5–O6": 1.28, "C5–C7": 1.55, "C7–F8": 1.35, "C7–F9": 1.36, "C7–F10": 1.35, "C3–C11": 1.55, "C11–F12": 1.35, "C11–F13": 1.36, "C11–F14": 1.34}, "bader_charge_e": -0.98, "bader_charges_e": {"Cu1": 0.17, "O2": -1.1, "C3": 0.83, "C4": -0.31, "C5": 0.79, "O6": -1.12, "C7": 1.76, "F8": -0.63, "F9": -0.62, "F10": -0.62, "C11": 1.75, "F12": -0.63, "F13": -0.63, "F14": -0.62}, "work_function_eV": {"clean": 5.04, "with_it": 5.41}, "d_band_centre_of_the_bonded_atoms_when_clean_eV": -2.45, "largest_move_of_a_slab_atom_Å": 0.17, "wavenumbers_cm-1": "17i 24 38 50 61 69 76 81 102 122 134 157 160 178 246 261 283 311 378 424 449 485 492 495 545 568 622 691 700 705 751 842 1049 1062 1094 1121 1132 1148 1248 1309 1434 1460", "structure_Å": "Cu1 0.00 0.00 1.82; O2 4.15 4.69 1.98; C3 3.24 3.94 2.46; C4 2.00 3.65 1.84; C5 0.84 3.26 2.54; O6 -0.09 2.52 2.06; C7 0.44 3.88 3.90; F8 1.41 4.64 4.45; F9 -0.64 4.68 3.70; F10 0.10 2.93 4.79; C11 3.75 3.14 3.68; F12 2.84 2.29 4.20; F13 4.81 2.38 3.28; F14 4.18 3.95 4.67; Cu(s) 0.06 -1.74 0.07; Cu(s) -1.32 0.40 -0.09; Cu(s) 1.38 0.40 -0.06; Cu(s) 3.97 4.96 0.01; Cu(s) 1.36 4.82 0.17; Cu(s) 2.58 2.63 0.11; Cu(s) -0.04 2.54 0.02"}}, "notes": ["Whatever has over nine atoms other than H is in a wider cell than the rest. Each energy is taken against its own cell's clean slab."], "run_times": ["a search for a fragment's poses with the learned potential PET-MAD (114 atoms): 1,245 s on 16 vCPUs (Intel Xeon).", "a search for a step's saddles with the learned potential PET-MAD (114 atoms): 1,402 s on 16 vCPUs (AMD EPYC).", "rev-vdW-DF2 search for a saddle and its ends in our DFT code, with the learned potential PET-MAD choosing the steps, 2 runs (114 atoms): 702 to 1,538 s each on 16 vCPUs (AMD EPYC, Intel Xeon).", "rev-vdW-DF2 relaxation of a slab in our DFT code (100 atoms): 52 s on 16 vCPUs (AMD EPYC).", "rev-vdW-DF2 single point on a slab in our DFT code, with a search for lower electronic states, 3 runs (100 to 114 atoms): 39 to 812 s each on 16 vCPUs (AMD EPYC, Intel Xeon).", "r²SCAN+rVV10 single point on a slab in our DFT code, with a search for lower electronic states, 2 runs (100 to 114 atoms): 264 to 322 s each on 16 vCPUs (AMD EPYC).", "optB88-vdW single point on a slab in our DFT code, with a search for lower electronic states, 2 runs (100 to 114 atoms): 156 to 194 s each on 16 vCPUs (Intel Xeon).", "RPBE single point on a slab in our DFT code, with a search for lower electronic states, 2 runs (100 to 114 atoms): 118 to 133 s each on 16 vCPUs (AMD EPYC, Intel Xeon).", "searches for saddles and their ends with a learned potential, and not DFT (114 atoms): 18 s on one shared H100.", "rev-vdW-DF2 force constants of an adsorbate by finite differences in our DFT code, 3 runs (114 atoms): 685 to 1,817 s each on 16 vCPUs (AMD EPYC, Intel Xeon)."]}